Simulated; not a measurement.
{"formula": "Pd3Ag2Au4", "space_group": "C2/m", "property": "electric field gradients and quadrupole couplings", "method": {"name": "r²SCAN", "program": "our DFT code", "known_error": "These runs use's own PAW data, which differ from the ground state's."}, "notes": ["The gradients are for atoms at rest. Vzz is the tensor's principal value of largest size. A coupling is the size of eQVzz/h, for the isotope's tabulated quadrupole moment Q (Stone, IAEA, INDC(NDS)-0833, 2021). A site's number counts its element's sites in the structure's order.", "Spin–orbit coupling is left out, which can move the gradients at and beside Au. In our tests it moved some heavy elements' by next to nothing, and Bi's in Bi₂Se₃ by over half."], "caution": "Some of these results are doubtful; see the notes after them.", "values": {"sites": {"Pd1": {"Vzz_1e21_V_per_m2": -1.25, "asymmetry": 0.01, "isotope": "105Pd", "quadrupole_coupling_size_MHz": 20.0, "highest_NQR_line_MHz": 6.01}, "Pd2": {"Vzz_1e21_V_per_m2": -0.81, "asymmetry": 0.8, "isotope": "105Pd", "quadrupole_coupling_size_MHz": 12.9, "highest_NQR_line_MHz": 3.53}, "Ag": {"Vzz_1e21_V_per_m2": 0.75, "asymmetry": 0.14}, "Au1": {"Vzz_1e21_V_per_m2": -1.73, "asymmetry": 0.84, "Vzz_axis": "at 17° to its shortest bond (to Au)", "isotope": "197Au", "quadrupole_coupling_size_MHz": 22.9, "highest_NQR_line_MHz": 12.7}, "Au2": {"Vzz_1e21_V_per_m2": 0.96, "asymmetry": 0.38, "Vzz_axis": "at 46° to its shortest bond (to Pd)", "isotope": "197Au", "quadrupole_coupling_size_MHz": 12.7, "highest_NQR_line_MHz": 6.52}}}, "structure": {"cell": {"a": 9.001, "b": 4.063, "c": 8.557, "beta": 108.21}, "sites": [["Pd", "2a", 0, 0, 0], ["Pd", "4i", 0.3354, 0, 0.4451], ["Ag", "4i", 0.3305, 0, 0.7744], ["Au", "4i", 0.0044, 0, 0.3362], ["Au", "4i", 0.3347, 0, 0.1111]], "relaxed_in": "r²SCAN", "starting_structure": "a calculated one from the Alexandria database"}, "ground_state": {"method": "r²SCAN", "program": "our DFT code", "energy_above_hull_meV_per_atom": 3, "magnetic_order": "none"}, "notes_on_the_results": {"notes": ["At Au2, a coarser mesh of k-points changes the gradient by 9%.", "By Löwdin's projections in our DFT code, Au1's d orbitals hold 9.76 electrons, and dxy + dx²−y² − (dxz + dyz)/2 − dz² is +0.01, with z along the axis of Vzz; Au2's d orbitals hold 9.78 electrons, and dxy + dx²−y² − (dxz + dyz)/2 − dz² is −0.01, with z along the axis of Vzz. These counts move charge from anions to cations, so they compare only between sites with like neighbours, and to about 0.03 electron. A positive imbalance makes Vzz more positive, but uneven p orbitals, which aren't counted, often outweigh it.", "The gradient at Pd1 and Pd2 is what is left of large parts that cancel. In our repeats of gradients over 0.3 × 10²¹ V/m² that passed our other checks, our DFT code's and VASP's sizes differed by over a quarter at 3 of 36 sites of Pd.", "The gradient at Au1 and Au2 is less sure than the known error says. Those of linear gold(I) were 11 to 38% too small, and those of square-planar gold(III) up to 1.9 mm/s off, most of all where the measured one is near zero.", "At Pd1, Pd2 and Ag, a coarser mesh of k-points may change the gradient by up to a quarter, or by 0.04 × 10²¹ V/m² where it is small.", "Where the asymmetry is near 1, Vzz's sign and axis say little."]}, "run_times": {"this_property": ["Our DFT code, r²SCAN single point with electric field gradients (9 atoms, 2,800 k-points): 42 s on 16 vCPUs (Intel Xeon).", "Our DFT code, r²SCAN single point with electric field gradients on a coarser k-mesh as a check (9 atoms, 1,512 k-points): 53 s on 16 vCPUs (Intel Xeon).", "Our DFT code, r²SCAN single point (9 atoms, 576 k-points): 13 s on 16 vCPUs (AMD EPYC).", "Together these used 29 vCPU-minutes."]}}